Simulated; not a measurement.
{"what": "The passage of one In atom through monolayer 1T-PtS₂ with one S vacancy in the upper face.", "series": ["Metals through monolayer 1T-PtS₂ with one S vacancy in the upper face (the metal changes)", "In through openings in monolayer 1T-PtS₂ (the opening changes)", "In through sheets with one chalcogen vacancy in the upper face (the sheet changes)"], "method": "Plane-wave PAW DFT in our DFT code, with a smooth cutoff about 570 eV, Gaussian smearing of 0.01 eV, a dipole correction and a search for lower electronic states at each minimum and top. Structures, and every value that names no other method, are from r²SCAN+rVV10 on Γ alone, at its own lattice constant. The values of HSE06+rVV10, rev-vdW-DF2, RPBE are single points at those structures, and not their own minima or saddles. HSE06's rVV10 has our DFT code's own fitted damping. RPBE has no dispersion. Each value under energies includes the change that r²SCAN+rVV10 gave on a Γ-centred 3×3 k-mesh. The periodic cell is neutral, with one guest, and the sheet free-standing, with no substrate, metal film or field. Energies are static, with no zero-point or thermal terms, and with collinear spin and no spin–orbit coupling.", "search": "The learned potential PET-MAD-S 1.6 proposed the structures: it dropped the atom on up to ten spots of each face (or of one, where they're alike) and put it at 16 random places in the sheet, all within 2.6 Å of the defect's middle, and relaxed 11 ways through, of which 1 had its minima relaxed in DFT. The minima and tops given here were then relaxed in r²SCAN+rVV10, with every atom free and the cell fixed, the tops by a climbing elastic band. The atom was also dropped into the widest channel in r²SCAN+rVV10 itself. The path is the lowest over all those hops, which may be joined through copies by symmetry. Hops that looked far lower than the highest weren't climbed. No path was tried on which the atom stays behind in place of one of the sheet's, so a lower route may exist.", "lab_check": "The barriers are unchecked, as we found no measured one for a metal's passage through a known opening. Against related measurements, mostly on supported sheets or bulk crystals, r²SCAN+rVV10 missed two of our marks. Taking a top under the free atom's energy plus 0.3 eV as passable, it gave 4 of 5 reported outcomes (3 of them inferred with DFT's help), but not the only one that was blocked, Au at bilayer silica. For K on graphene it gave a binding 46% (0.46 eV) stronger, and a height just over 7% lower, than those on graphite, against marks of 25% and 7%. It met our marks on 6 bond lengths in graphene's holes (1.2% off on average; 4 are EXAFS fits of N-doped carbon powders) and on adatoms' sites and magnetism (5 of 6 right, but not Co's site).", "known_errors": "The search can miss a lower path or minimum. A second one, with other random starts and twice the effort, moved 5 of 58 random cases' barriers by over 0.1 eV: one down by 0.4 eV (53%), and four up by 8 to 14%. Another learned potential led DFT to a barrier over 0.1 eV lower in 2 of 27 (by 4 to 5%), and to such a deeper minimum in 1 of 28 (by 7% of its binding). Cells about twice as large moved 10 barriers by 0.05 eV on average (1.5% of their mean, but 45% of the smallest), and their binding energies by up to 7%, though the cases that depend most on the k-mesh weren't among them. In 4 cases VASP, on the same structures, differed by up to 0.02 eV in the barrier (at most 8%) and up to 0.13 eV in the binding energy (29% of that one).", "definitions": "A minimum counts if the guest has pulled none of the sheet's atoms from its place and lies within 3.4 Å of the defect's axis, or else only where no other was found. A landing is the lowest such one that an atom dropped from that side relaxed into, which can lie within the sheet, or at which the proposed paths stopped at over 1.8 Å from the middle on that side, if the way from there has the same top. A barrier is the path's top over that landing, so it leaves out the energy to get away again afterwards. The binding energy is the free atom's and the empty sheet's, less that of the deepest minimum that counts, which needn't lie on the path. A height is over the sheet's middle plane, as that lies about the atom. The solid metal is tetragonal In.", "empty_sheet": {"cell": "Pt16S31", "unstrained_lattice_constant_A": 3.524, "faces_are_alike": false, "widest_straight_channel_radius_to_the_nuclei_A": 1.98, "cell_moment_muB": {"r²SCAN+rVV10": 0.0, "HSE06+rVV10": 0.0, "rev-vdW-DF2": 0.0, "RPBE": 0.0}, "highest_filled_and_lowest_empty_level_from_the_upper_vacuum_eV": {"r²SCAN+rVV10": [-6.29, -5.02], "HSE06+rVV10": [-6.51, -4.86]}, "about": "This is the lowest form that was found from starts near the plain cut. One whose atoms have hopped to other sites could be lower.", "largest_move_as_the_opening_relaxed_A": 0.09}, "free_atom_moment_muB": {"r²SCAN+rVV10": 1.0, "HSE06+rVV10": 1.0, "rev-vdW-DF2": 1.0, "RPBE": 1.0}, "energies": {"barrier_from_above_eV": {"r²SCAN+rVV10": 2.19, "HSE06+rVV10": 2.27, "rev-vdW-DF2": 2.32, "RPBE": 2.55}, "barrier_from_below_eV": {"r²SCAN+rVV10": 1.81, "HSE06+rVV10": 1.9, "rev-vdW-DF2": 1.97, "RPBE": 2.31}, "binding_energy_eV": {"r²SCAN+rVV10": 2.87, "HSE06+rVV10": 2.98, "rev-vdW-DF2": 2.64, "RPBE": 1.96}, "top_over_the_free_atom_eV": {"r²SCAN+rVV10": -0.68, "HSE06+rVV10": -0.71, "rev-vdW-DF2": -0.32, "RPBE": 0.59}, "deepest_minimum_over_the_solid_metal_eV": {"r²SCAN+rVV10": -0.23}, "top_over_the_solid_metal_eV": {"r²SCAN+rVV10": 1.97}}, "agreement": {"barrier_from_above": "The 4 functionals span 0.36 eV (16% of r²SCAN+rVV10's value), and agree on the sign.", "binding_energy": "The 4 functionals span 1.02 eV (36% of r²SCAN+rVV10's value), and agree on the sign.", "top_over_the_free_atom": "The 4 functionals span 1.30 eV (191% of r²SCAN+rVV10's value), and differ in sign."}, "rates": {"about": "log₁₀ of the passages a second of an atom at the upper landing, by Arrhenius's law with an assumed, and not calculated, attempt frequency of 10¹³ per second. It leaves out getting away on the far side, and the atom's leaving by easier ways.", "at_100_C": {"r²SCAN+rVV10": -16.6, "HSE06+rVV10": -17.7, "rev-vdW-DF2": -18.3, "RPBE": -21.4, "spread_in_decades": 4.9}, "at_400_C": {"r²SCAN+rVV10": -3.4, "HSE06+rVV10": -4.0, "rev-vdW-DF2": -4.4, "RPBE": -6.1, "spread_in_decades": 2.7}}, "landing_from_above": {"height_A": 2.42, "nearest_neighbours_A": {"Pt": [3.02, 3.02]}, "guest_hirshfeld_moment_muB": 0.02, "guest_bader_charge_e": 0.61, "largest_move_of_a_sheet_atom_A": 0.14, "cell_moment_muB": {"r²SCAN+rVV10": 1.0, "HSE06+rVV10": 1.0, "rev-vdW-DF2": 1.0, "RPBE": 1.0}, "highest_filled_and_lowest_empty_level_from_the_upper_vacuum_eV": {"r²SCAN+rVV10": [-5.49, -4.93], "HSE06+rVV10": [-5.86, -4.77]}}, "landing_from_below": {"height_A": -3.22, "nearest_neighbours_A": {"S": [2.86, 2.89, 2.89], "Pt": [3.24]}, "guest_hirshfeld_moment_muB": 0.0, "guest_bader_charge_e": 0.71, "largest_move_of_a_sheet_atom_A": 0.32, "cell_moment_muB": {"r²SCAN+rVV10": 1.0, "HSE06+rVV10": 1.0, "rev-vdW-DF2": 1.0, "RPBE": 1.0}, "highest_filled_and_lowest_empty_level_from_the_upper_vacuum_eV": {"r²SCAN+rVV10": [-5.64, -5.15], "HSE06+rVV10": [-5.95, -5.09]}}, "top_of_the_path": {"height_A": 1.01, "nearest_neighbours_A": {"Pt": [2.52, 2.56, 2.61]}, "guest_hirshfeld_moment_muB": 0.04, "guest_bader_charge_e": 0.97, "sheet_bonds_opened": ["Pt–S from 2.34 to 3.62 Å"], "sheet_bonds_made": ["Pt–Pt from 3.55 to 2.76 Å"], "largest_move_of_a_sheet_atom_A": 1.14, "cell_moment_muB": {"r²SCAN+rVV10": 1.0, "HSE06+rVV10": 1.0, "rev-vdW-DF2": 1.0, "RPBE": 1.0}, "highest_filled_and_lowest_empty_level_from_the_upper_vacuum_eV": {"r²SCAN+rVV10": [-5.58, -5.13], "HSE06+rVV10": [-5.92, -5.02]}, "energy_of_bending_the_sheet_alone_eV": 3.89}, "path": {"about": "From above to below, in r²SCAN+rVV10, without the finer mesh. Energies count from the landing from above, and the images' include the smearing's entropy.", "steps": [{"minimum_eV": 0.0, "height_A": 2.42, "nearest_neighbours_A": {"Pt": [3.02, 3.02]}}, {"hop": "climbed", "top_eV": 2.13, "images_height_A": [2.42, 1.82, 1.35, 1.01, 0.66, 0.38, -0.05], "images_eV": [0.0, 0.28, 1.21, 2.13, 1.72, 1.13, 1.01], "images_cell_moment_muB": [1.0, 1.0, 1.0, 1.0, 1.0, 1.0, 1.0]}, {"minimum_eV": 1.01, "height_A": -0.05, "nearest_neighbours_A": {"S": [2.47, 2.47], "Pt": [2.5, 2.76, 2.76]}}, {"hop": "climbed", "top_eV": 1.13, "images_height_A": [-0.05, -0.42, -0.5, -0.64, -0.73], "images_eV": [1.01, 1.13, 0.98, 0.82, 0.8], "images_cell_moment_muB": [1.0, 1.0, 1.0, 1.0, 1.0]}, {"minimum_eV": 0.8, "height_A": -0.73, "nearest_neighbours_A": {"S": [2.44, 2.44, 2.47], "Pt": [2.53]}}, {"hop": "climbed", "top_eV": 0.82, "images_height_A": [-0.73, -0.73, -0.95, -1.75, -1.63], "images_eV": [0.8, 0.82, 0.74, 0.62, 0.39], "images_cell_moment_muB": [1.0, 1.0, 1.0, 1.0, 1.0]}, {"minimum_eV": 0.39, "height_A": -1.63, "nearest_neighbours_A": {"S": [2.44, 2.47, 2.47], "Pt": [2.56]}}, {"hop": "climbed", "top_eV": 1.25, "images_height_A": [-1.63, -2.17, -2.48, -2.85, -3.22], "images_eV": [0.39, 1.25, 0.98, 0.43, 0.21], "images_cell_moment_muB": [1.0, 1.0, 1.0, 1.0, 1.0]}, {"minimum_eV": 0.21, "height_A": -3.22, "nearest_neighbours_A": {"S": [2.86, 2.89, 2.89], "Pt": [3.24]}}], "crosses_this_far_from_the_axis_A": 1.0}, "structures": {"about": "Cartesian positions in Å, from r²SCAN+rVV10, of the guest and of 24 of the sheet's atoms about its way.", "cell": [[14.094, 0.0, 0.0], [-7.047, 12.206, 0.0], [0.0, 0.0, 16.0]], "empty": ["Pt -1.71 0.99 -0.07", "S -1.75 -1.01 -1.29", "S -1.72 3.00 1.23", "S -3.53 2.04 -1.23", "Pt 1.75 -5.07 0.02", "Pt 0.00 -1.98 -0.07", "S 1.73 -2.99 1.23", "S 0.00 -4.08 -1.23", "Pt 1.71 0.99 -0.07", "S 3.46 -0.01 1.23", "S 1.75 -1.01 -1.29", "Pt 0.00 4.06 -0.02", "S 1.72 3.00 1.23", "S 0.00 2.02 -1.29", "Pt 3.51 -2.03 -0.02", "S 3.51 -4.07 -1.25", "S 3.53 2.04 -1.23", "Pt -5.26 1.01 0.02", "S -3.46 -0.01 1.23", "S -5.28 -1.01 -1.25", "Pt -1.75 -5.07 0.02", "Pt -3.51 -2.03 -0.02", "S -1.73 -2.99 1.23", "S -3.51 -4.07 -1.25"], "landing_from_above": ["In -0.36 -0.21 2.39", "Pt -1.68 1.01 -0.04", "S -1.72 -0.99 -1.26", "S -1.74 3.03 1.22", "S -3.64 2.09 -1.29", "Pt 1.75 -5.09 0.01", "Pt 0.03 -1.97 -0.04", "S 1.75 -3.02 1.22", "S -0.01 -4.20 -1.29", "Pt 1.72 0.99 -0.06", "S 3.46 -0.02 1.25", "S 1.76 -1.01 -1.28", "Pt 0.00 4.07 -0.02", "S 1.71 3.00 1.25", "S 0.00 2.03 -1.28", "Pt 3.52 -2.04 -0.02", "S 3.52 -4.08 -1.25", "S 3.53 2.04 -1.22", "Pt -5.28 1.02 0.03", "S -3.46 0.01 1.23", "S -5.27 -1.00 -1.24", "Pt -1.75 -5.08 0.03", "Pt -3.50 -2.02 -0.01", "S -1.72 -3.01 1.23", "S -3.51 -4.06 -1.24"], "landing_from_below": ["In 0.00 -2.12 -3.23", "Pt -1.72 1.04 -0.05", "S -1.74 -0.99 -1.23", "S -1.73 3.02 1.25", "S -3.57 2.06 -1.24", "Pt 1.76 -5.09 -0.02", "Pt 0.00 -1.98 0.00", "S 1.72 -3.04 1.21", "S 0.00 -4.34 -1.42", "Pt 1.72 1.04 -0.05", "S 3.46 0.00 1.25", "S 1.74 -0.99 -1.23", "Pt 0.00 4.08 0.00", "S 1.73 3.02 1.25", "S 0.00 2.05 -1.25", "Pt 3.51 -2.03 -0.01", "S 3.52 -4.07 -1.26", "S 3.56 2.06 -1.24", "Pt -5.26 1.02 0.03", "S -3.46 0.00 1.25", "S -5.28 -1.01 -1.23", "Pt -1.76 -5.09 -0.02", "Pt -3.51 -2.03 -0.01", "S -1.72 -3.04 1.21", "S -3.52 -4.07 -1.26"], "top_of_the_path": ["In -0.11 -0.34 1.09", "Pt -1.87 1.09 -0.11", "S -1.97 -0.86 -1.41", "S -1.81 3.08 1.19", "S -3.67 2.17 -1.42", "Pt 1.76 -5.05 0.09", "Pt 0.28 -2.80 0.67", "S 2.24 -3.17 1.71", "S -0.11 -4.03 -1.19", "Pt 1.82 1.04 0.01", "S 3.58 0.07 1.29", "S 1.76 -1.09 -1.04", "Pt -0.01 4.07 -0.03", "S 1.76 3.07 1.21", "S 0.01 2.01 -1.25", "Pt 3.61 -2.02 0.15", "S 3.52 -4.02 -1.15", "S 3.62 2.09 -1.36", "Pt -5.31 1.06 -0.09", "S -3.57 0.04 1.15", "S -5.30 -0.98 -1.34", "Pt -1.84 -5.13 -0.02", "Pt -3.52 -2.01 -0.08", "S -1.93 -3.13 1.30", "S -3.55 -4.08 -1.29"]}, "run_times": ["relaxation with r²SCAN+rVV10 in our DFT code (3 atoms): 8 s on 8 vCPUs (AMD EPYC).", "starting structures, relaxed by the learned potential PET-MAD-S 1.6 (47 atoms): 30 s on 4 vCPUs (AMD EPYC).", "r²SCAN+rVV10 relaxations in our DFT code, with searches for lower electronic states, 23 runs (47 to 48 atoms): 68 to 452 s each on 16 vCPUs (AMD EPYC, AMD EPYC 9755, Intel Xeon).", "a search for resting places and paths, by the learned potential PET-MAD-S 1.6 (48 atoms): 515 s on 8 vCPUs (AMD EPYC).", "r²SCAN+rVV10 climbing elastic band in our DFT code, with a search for lower electronic states at its top, 4 runs (48 atoms): 611 to 1,452 s each on 16 vCPUs (AMD EPYC, Intel Xeon).", "single points in our DFT code, with searches for lower electronic states, by r²SCAN+rVV10, rev-vdW-DF2, RPBE, 5 runs (1 to 48 atoms): 293 to 901 s each on 16 vCPUs (AMD EPYC).", "HSE06+rVV10 single point in our DFT code, started from r²SCAN+rVV10's, with searches for lower electronic states, 3 runs (48 atoms): 49 to 70 s each on one H100.", "single points in our DFT code, with searches for lower electronic states, by r²SCAN+rVV10 (47 atoms): 1,512 s on 16 vCPUs (Intel Xeon).", "HSE06+rVV10 single point in our DFT code, started from r²SCAN+rVV10's, with searches for lower electronic states, 2 runs (1 to 47 atoms): 29 s each on one H200.", "r²SCAN+rVV10 relaxation of the solid metal in our DFT code (1 atoms): 37 s on 8 vCPUs (AMD EPYC)."]}